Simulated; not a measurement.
{"formula": "AlSiP", "space_group": "R3m", "property": "spin–orbit splittings at the band edges", "method": {"name": "r²SCAN with spin–orbit coupling", "program": "dft", "known_error": "In our tests on 11 semiconductors with no atom heavier than tellurium, r²SCAN's split-off energies were typically 5% under the measured ones (in Carrier and Wei, arXiv:cond-mat/0403409), while its gaps are usually too narrow, and its spin splittings have had only one test against measurement (Sakano et al., arXiv:1205.3005)."}, "notes": ["The bands, and so the gap, were made self-consistent with spin–orbit coupling, with no atom moved.", "Coordinates of k are in the reciprocal axes of the conventional cell.", "The remaining notes are on the crystal's structure and ground state.", "The gap in r²SCAN is typically 20 to 30% too narrow, by our tests."], "values": {"r²SCAN_gap_without_the_coupling_eV": 1.38, "r²SCAN_gap_with_the_coupling_eV": 1.36, "valence_top_at": "Γ", "conduction_bottom_at": "near k = (0, 0.47, 0.99)", "valence_spin_splitting_meV": 0, "valence_spin_splitting_coefficient_α_eV_Å": "under 0.05", "conduction_spin_splitting_meV": 0}, "structure": {"cell": {"a": 3.856, "c": 28.693}, "sites": [["Al", "3a", 0, 0, 0], ["Al", "3a", 0, 0, 0.4445], ["Si", "3a", 0, 0, 0.2194], ["Si", "3a", 0, 0, 0.9133], ["P", "3a", 0, 0, 0.1397], ["P", "3a", 0, 0, 0.3623]], "relaxed_in": "r²SCAN", "starting_structure": "a calculated one from the Alexandria database"}, "ground_state": {"method": "r²SCAN", "program": "dft", "energy_above_hull_meV_per_atom": 61, "magnetic_order": "none"}, "notes_on_the_results": {"notes": ["Without the coupling, the valence edge at Γ has three levels within 275 meV. With it, the second pair of levels there lies 32 meV lower than the first, and the third 293 meV lower. The closest fit to one threefold level has a split-off energy of 51 meV. That doesn't count as a value, since unrelated levels can fit an energy so far under their spread by chance.", "Without the coupling, the conduction edge isn't a threefold level that lies clear of the other bands, so it gets no split-off energy.", "Spins at the valence edge: the band's two branches lie within 1 meV of each other. Near Γ they have no splitting that is linear in k, or one with a coefficient under 0.05 eV Å.", "Spins at the conduction edge: the band's two branches lie within 1 meV of each other. The edge lies 0.052 Å⁻¹ from the zone-boundary point k = (0, 0.5, 1), where time reversal makes them meet, and 2.2 meV lower than the band there. That is more than the splitting, so the edge has been moved by something else, and no linear coefficient describes it."]}, "run_times": {"this_property": ["r²SCAN+SOC single point with band energies (6 atoms, 100 k-points, with a search for the band edges over many further k-points): 8 s on 16 vCPUs (AMD EPYC)."]}}